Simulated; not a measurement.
{"formula": "Pb2SnCl8", "space_group": "C2/m", "property": "spin–orbit splittings at the band edges", "method": {"name": "r²SCAN with spin–orbit coupling", "program": "dft", "known_error": "In our tests on 11 semiconductors with no atom heavier than tellurium, r²SCAN's split-off energies were typically 5% under the measured ones (in Carrier and Wei, arXiv:cond-mat/0403409), while its gaps are usually too narrow, and its spin splittings have had only one test against measurement (Sakano et al., arXiv:1205.3005)."}, "notes": ["The bands, and so the gap, were made self-consistent with spin–orbit coupling, with no atom moved.", "The crystal has an inversion, which with time reversal keeps every level twofold, so no band's spins are split.", "Coordinates of k are in the reciprocal axes of the conventional cell.", "The remaining notes are on the crystal's structure and ground state.", "Without spin–orbit coupling, the gap in r²SCAN+rVV10 of a halide of Tl or Pb is typically about 10% too narrow.", "With spin–orbit coupling a gap in r²SCAN+rVV10 is usually too narrow, so it needn't be nearer the real one than the gap without."], "caution": "The crystal's structure or ground state is in some doubt; see the notes after the results.", "values": {"r²SCAN_gap_without_the_coupling_eV": 2.77, "r²SCAN_gap_with_the_coupling_eV": 2.66, "valence_top_at": "near k = (0.04, 0.46, 0.46)", "conduction_bottom_at": "near k = (0, 0.52, 0.5)", "valence_spin_splitting_meV": 0, "valence_spin_splitting_coefficient_α_eV_Å": 0, "conduction_spin_splitting_meV": 0, "conduction_spin_splitting_coefficient_α_eV_Å": 0}, "structure": {"cell": {"a": 12.024, "b": 9.133, "c": 5.9, "beta": 109.42}, "sites": [["Pb", "4i", 0.3527, 0, 0.6506], ["Sn", "2a", 0, 0, 0], ["Cl", "4i", 0.1179, 0, 0.7483], ["Cl", "4i", 0.4076, 0, 0.1904], ["Cl", "8j", 0.1363, 0.1866, 0.255]], "relaxed_in": "r²SCAN+rVV10", "starting_structure": "a calculated one from the Alexandria database"}, "ground_state": {"method": "r²SCAN+rVV10", "program": "dft", "energy_above_hull_meV_per_atom": 32, "magnetic_order": "none"}, "notes_on_the_results": {"notes": ["Without the coupling, neither edge is a threefold level that lies clear of the other bands, so no split-off energy is given.", "The remaining notes are on the crystal's structure and ground state.", "The crystal's strongest bonds, judged by their lengths, formed layers before its relaxation, and now form a three-dimensional network."]}, "run_times": {"this_property": ["r²SCAN single point, 2 runs (11 atoms): 13 s (32 k-points) and 22 s (120 k-points) on 4 vCPUs (Intel Xeon).", "r²SCAN single point with band energies (11 atoms, 32 k-points, bands at 89 k-points): 15 s on 16 vCPUs (Intel Xeon).", "r²SCAN single point with band energies, 2 runs (11 atoms, 32 k-points): 19 s (bands at 45 k-points) and 29 s (bands at 44 k-points) on 4 vCPUs (Intel Xeon).", "r²SCAN+SOC single point with band energies (11 atoms, 32 k-points, with a search for the band edges over many further k-points): 12 s on 16 vCPUs (Intel Xeon).", "Together these used 13 vCPU-minutes."]}}